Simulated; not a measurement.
{"formula": "Fe3Al2Si3", "space_group": "P-1", "property": "point defect", "of": {"defect": "B on Si's site", "site": ["Si", "2i", 0.2752, 0.0411, 0.5322]}, "method": {"name": "HSE06 supercell at one k-point, with the atoms held where r²SCAN left them after a search in PBEsol, and corrected for its size", "program": "VASP 6.6.1, with our DFT code for the band gap and the permittivities, and pydefect 0.10.1 for the correction", "known_error": "Only two deep acceptors' levels were checked, which were 0.06 and 0.13 eV deeper than measured."}, "notes": ["Charges from +1 to −3 were calculated, in a supercell of 80 atoms whose images lie 9.9 Å apart. There, at one mean-value k-point, away from Γ, VASP relaxed 15 defect structures with PBEsol, and then, with r²SCAN, the best at each charge that the defect held. A relaxation stops, often at its first step in the second functional, once it is predicted to gain under 4 meV more in the first or 8 meV in the second, and that gain is counted. One that runs out of steps may have up to 50 meV left. The size correction (after Kumagai and Oba) uses a static permittivity of 37 to 49 by axis, from our DFT code's perturbation theory with r²SCAN. That functional gives this crystal a direct gap of only 0.43 eV, so the permittivity is a rough one, from a coarse k-mesh that avoids the points of high symmetry. Of three sites it is on the one that is lowest at a charge of −1, by 0.37 and 0.83 eV in PBEsol. Its other charges were started only there, and on another site its levels may differ.", "The remaining notes are on the crystal's structure and ground state.", "In an intermetallic compound, boride, carbide or silicide of a transition metal, the gap in r²SCAN can be too wide as well as too narrow."], "caution": "Some of these results are doubtful; see the notes after them.", "values": {"stable_charges": null, "transition_levels": null}, "structure": {"cell": {"a": 4.561, "b": 6.27, "c": 7.392, "alpha": 101.84, "beta": 106.79, "gamma": 100.59}, "sites": [["Fe", "2i", 0.0392, 0.2913, 0.4143], ["Fe", "2i", 0.1345, 0.3181, 0.0569], ["Fe", "2i", 0.3645, 0.028, 0.2328], ["Al", "2i", 0.0505, 0.6443, 0.272], ["Al", "2i", 0.4135, 0.6749, 0.0511], ["Si", "2i", 0.1802, 0.9771, 0.8876], ["Si", "2i", 0.2752, 0.0411, 0.5322], ["Si", "2i", 0.4582, 0.587, 0.6521]], "relaxed_in": "r²SCAN", "starting_structure": "a measured one from the Crystallography Open Database"}, "ground_state": {"method": "r²SCAN", "program": "our DFT code", "energy_above_hull_meV_per_atom": 0, "magnetic_order": "none"}, "notes_on_the_results": {"notes": ["VASP then ran HSE06 on two of the defect's structures and on the perfect cell, with the atoms held. Those are the states that were stable in r²SCAN or might become so, and the hybrid hasn't tested any other charge. The valence-band top is the perfect cell's highest level, moved by r²SCAN's step from its k-point to the true top, and the gap of 1.0 eV is HSE06's by our DFT code.", "Its levels in HSE06 aren't settled, since not every run finished soundly.", "Counting from the valence-band top, the study from r²SCAN's energies, in the same gap, has (0/−1) not settled.", "These further numbers aren't settled. HSE06 has only a state at a charge of −1, and so no level."]}, "run_times": {"this_property": ["Our DFT code, r²SCAN single point (16 atoms, 60 k-points): 6 s on 4 vCPUs (AMD EPYC).", "Our DFT code, HSE06 single point with band energies (16 atoms, 96 k-points, bands at 4 k-points): 4.7 min on 16 vCPUs (Intel Xeon).", "Our DFT code, r²SCAN single point with band energies (16 atoms, 112 k-points, bands at 4 k-points): 5 s on 16 vCPUs (AMD EPYC).", "Our DFT code, r²SCAN DFPT permittivity and Born charges with their ground state (16 atoms, 45 k-points): 81 s on 16 vCPUs (AMD EPYC).", "Our DFT code, r²SCAN DFPT Γ-point phonons with their ground state (16 atoms, 45 k-points): 42 s on 16 vCPUs (Intel Xeon).", "pydefect, finite-size charge corrections, 15 runs: 2 to 3 s each on 4 vCPUs, summing to 32 s.", "Its runs, timed or not, include those on the perfect crystal, and the semilocal search for the defect's structures."]}}